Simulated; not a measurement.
{"formula": "Sr2MgCu4Ge3", "space_group": "P-4m2", "property": "relaxed structure and formation energy", "method": {"name": "r²SCAN", "program": "dft", "known_error": "On alloys and other crystals with few anions or none in our tests, it missed measured formation enthalpies by 0.05 eV per atom and volumes by 1.5% on average. Its competing phases and elements may have used any of our builds. Put on one zero, their energies agreed within 0.13 meV per atom in nine of ten, but about one magnetic run in fifty ended in another state."}, "notes": ["A learned potential took the relaxation's first steps, and DFT finished it. No distortion of lower symmetry was looked for, except any that an order of spins or orbitals brings, so the crystal may be unstable against one.", "The hull is built from a list of measured and predicted phases of these elements, in the same method. Most of those were relaxed by a learned potential and then loosely by DFT, which in a few left the potential's cell as it was.", "In our tests the cohesive energies of 22 transition metals missed by 0.4 eV per atom on average, and a compound carries its elements' errors in proportion.", "The states at the Fermi level are averaged over about 0.1 eV.", "A label such as Cu1 counts that element's sites, in the structure's order.", "The formation energy is relative to fcc Sr (ferromagnetic in r²SCAN, unlike the real metal; the moments lower that metal by about 8 meV per Sr atom), hcp Mg, fcc Cu and diamond Ge.", "Our list of phases has no other structure of this formula, so none was compared."], "structure": {"cell": {"a": 4.275, "c": 10.317}, "sites": [["Sr", "2g", 0, 0.5, 0.2628], ["Mg", "1a", 0, 0, 0], ["Cu", "1c", 0.5, 0.5, 0.5], ["Cu", "1d", 0, 0, 0.5], ["Cu", "2g", 0, 0.5, 0.8616], ["Ge", "1b", 0.5, 0.5, 0], ["Ge", "2g", 0, 0.5, 0.6238]], "relaxed_in": "r²SCAN", "before_relaxation": {"source": "a calculated one from the Alexandria database", "space_group": "P-4m2", "cell": {"a": 4.333, "c": 10.341}, "sites": [["Sr", "2g", 0, 0.5, 0.2628], ["Mg", "1a", 0, 0, 0], ["Cu", "1c", 0.5, 0.5, 0.5], ["Cu", "1d", 0, 0, 0.5], ["Cu", "2g", 0, 0.5, 0.8624], ["Ge", "1b", 0.5, 0.5, 0], ["Ge", "2g", 0, 0.5, 0.6238]]}}, "values": {"formation_energy_eV_per_atom": -0.333, "energy_above_hull_meV_per_atom": 75, "cohesive_energy_eV_per_atom": 3.58, "band_gap_eV": 0.0, "states_at_fermi_level_per_eV_per_atom": 0.4, "unenhanced_sommerfeld_coefficient_mJ_per_K2_per_mol_of_atoms": 0.94, "density_g_per_cm3": 5.91, "volume_Å3_per_atom": 18.86, "magnetic_order": "none", "dimensions_of_bonding": 3, "is_polar": false, "nearest_neighbours_Å": {"Cu–Ge": 2.45, "Mg–Cu": 2.57, "Sr–Ge": 3.24}, "neighbours": {"Sr": "6 Ge (4 at 3.24 and 2 at 3.45 Å), 8 Cu (4 at 3.25 and 4 at 3.28 Å) and 2 Mg at 3.45 Å [1 more Ge at 3.72 Å]", "Mg": "4 Cu at 2.57 Å, 4 Ge at 3.02 Å and 4 Sr at 3.45 Å [distorted cuboctahedron]", "Cu1 and Cu2": "4 Ge at 2.49 Å, 4 Cu at 3.02 Å and 4 Sr at 3.25 Å", "Cu3": "3 Ge (1 at 2.45 and 2 at 2.57 Å), 2 Mg at 2.57 Å and 4 Sr at 3.28 Å", "Ge1": "4 Cu at 2.57 Å, 4 Mg at 3.02 Å and 4 Sr at 3.45 Å [distorted cuboctahedron]", "Ge2": "5 Cu (1 at 2.45 and 4 at 2.49 Å) and 4 Sr at 3.24 Å [1 more Sr at 3.72 Å]"}, "shortest_distances_of_other_pairs_Å": {"Ge–Ge": 3.96}, "lowest_mixture_of_other_formulas": [{"formula": "Sr2CuGe3", "space_group": "Fmmm", "share_of_atoms": 0.6, "formation_energy_eV_per_atom": -0.617, "structure_is_from": "Alexandria"}, {"formula": "MgCu2", "space_group": "Fd-3m", "share_of_atoms": 0.3, "formation_energy_eV_per_atom": -0.126, "structure_is_from": "the Materials Project"}, {"formula": "Cu", "share_of_atoms": 0.1}], "energy_above_that_mixture_meV_per_atom": 75}, "notes_on_the_results": {"notes": ["No lower state came from starting with parallel spins."]}, "run_times": {"relaxation_and_ground_state": ["The learned potential PET-MAD, first guess at the structure, which DFT may not use (10 atoms): 10 s on 4 vCPUs (AMD EPYC).", "r²SCAN single point, 5 runs (10 atoms): from 14 s (192 k-points, light settings) to 29 s (486 k-points) on 4 vCPUs (AMD EPYC), summing to 1.9 min.", "r²SCAN relaxation (10 atoms, 196 k-points, 4 steps): 29 s on 4 vCPUs (AMD EPYC).", "r²SCAN single point with band energies (10 atoms, 256 k-points, bands at 126 k-points): 15 s on 16 vCPUs (AMD EPYC).", "Together these used 14 vCPU-minutes."]}}